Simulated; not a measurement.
{"material": "P4₁2₁2 SiO₂(001) on Fm-3m Ni(100)", "what": "A dielectric film's permittivity, and the inverse capacitance of its ideal interface, calculated in r²SCAN+rVV10", "check_against_measurements": "The interface capacitance from this method failed its check against measurements, so it is only an ideal, abrupt interface's and shouldn't be taken for a real device's. On six measured capacitors it did worse than guessing, being about 60 m²/F too low for two of amorphous Al₂O₃, for which sapphire stood in, and from 7 too low to 9 too high for the others. The permittivities were far better than guessing, but also missed the bars that were set beforehand: the static one through a few crystals with soft modes, and the electronic one narrowly.", "cell": {"method": "Both lattices are from r²SCAN+rVV10 in VASP, and the electrode is strained to fit the film. This is the pair's smallest fit, whose faces needn't be those that would grow. The learned potential PET-MAD, with D3's dispersion, relaxed 32 placings and chose the endings and how the two lie. The potential has no spin, so it held the electrode rigid, with stand-ins for any Fe or Co. r²SCAN+rVV10 in our DFT code then relaxed the stack to 0.01 eV/Å, within any symmetry that it nearly had, and with the electrode's last 3 Å held where that potential left it. In DFT the electrode started as a ferromagnet. It wasn't searched for unstable modes, and nothing tests whether the two would react.", "film": {"bulk_lattice_lengths_A": [4.954, 4.954, 6.855], "atoms": 45, "thickness_between_outer_atoms_A": 24.2, "plane_at_the_interface_before_relaxing": "1 Si and 1 O"}, "electrode": {"bulk_lattice_lengths_A": [3.469, 3.469, 3.469], "atoms": 24, "thickness_between_outer_atoms_A": 8.6, "plane_at_the_interface_before_relaxing": "4 Ni", "strain_in_the_plane": "+1.0% and +1.0%"}, "shortest_distance_across": "1.96 Å, from the electrode's Ni to the film's O"}, "definitions": "The permittivity is along the film's normal. For a film of thickness t, 1/C per area is t/(ε ε₀) plus this one interface's inverse capacitance, and a capacitor's other interface adds its own. t counts from where the film would begin if all its atoms had the density of its middle, and each Å by which that plane is moved into the film adds 11.29/ε m²/F. A negative value only means that the film acts thinner than t. The added oxide thickness is the same quantity in Å of SiO₂. The electrode's imperfect screening is included. A small part of that, the Fermi level's rise within its bands, was worked out from its levels outside the program. Here t counts from 0.79 Å above the electrode's highest atom. Our DFT code's own output counts t from the input's dielectric_boundary, midway between the two sides, and lacks that small part, so it prints another value.", "with_relaxed_ions": {"method": "r²SCAN+rVV10, on 5×5 k-points with 0.15 eV of Gaussian smearing. A charged sheet over the film draws in 3×10¹² electrons per cm², and the values come from a straight line through the potential's change in the film. The ions relax in its field, at 0 K, with the film free along its normal and in shear but clamped in its plane. Constant forces cancel those that the first relaxation left.", "program": "Our DFT code (PAW, 500 eV)", "known_error": "The permittivity was a median of 4% from measurements at room temperature, on 39 crystals, but four of the five measured above 30 came out 18 to 110% too high. The inverse capacitance failed its check, and in trials on about 40 stacks a thicker film, a tighter relaxation or an electrode's finer k-mesh moved it by up to 0.8 m²/F, but for one that then fell into another structure.", "moment_of_the_cell_bohr_magnetons": 18.2, "errors_from_the_lines_bend_and_any_leak_alone": {"permittivity": 0.003, "inverse_capacitance_m2_per_F": 0.03}, "static_permittivity": 3.86, "inverse_interface_capacitance_m2_per_F": -2.4, "added_oxide_thickness_A": -0.8}, "with_frozen_ions": {"method": "r²SCAN+rVV10, on 5×5 k-points with 0.15 eV of Gaussian smearing. A charged sheet over the film draws in 3×10¹² electrons per cm², and the values come from a straight line through the potential's change in the film. The ions are frozen.", "program": "Our DFT code (PAW, 500 eV)", "known_error": "The permittivity was 5% too high on average, against 36 measured crystals. This inverse capacitance wasn't compared with measurements. A k-mesh twice as fine moved it by up to 0.3 m²/F on ten electrodes. VASP repeated it within 0.5 on five of the six stacks that had a value in both codes.", "moment_of_the_cell_bohr_magnetons": 18.2, "errors_from_the_lines_bend_and_any_leak_alone": {"permittivity": 0.0009, "inverse_capacitance_m2_per_F": 0.03}, "electronic_permittivity": 2.25, "inverse_interface_capacitance_m2_per_F": -3.1, "added_oxide_thickness_A": -1.1}, "bulk_crystal": {"method": "The dielectric response of the film's bulk crystal in r²SCAN+rVV10, along the film's normal, at 0 K and in a fixed cell", "program": "our DFT code", "known_error": "Against measurements, the electronic value was 5% too high on average (41 crystals). The static one was a median of 5% off (43), but up to 60% too high where a mode is soft, and over three times too high in rutile.", "pressure_at_this_lattice_GPa": -0.6, "static_permittivity": 3.85, "electronic_permittivity": 2.24}, "structure": {"about": "As relaxed above. The first 45 atoms are the film's.", "cell_in_the_plane_A": [[4.954, 0.0], [0.0, 4.954]], "symbols": "O Si O O Si O O Si O O Si O O Si O O Si O O Si O O Si O O Si O O Si O O Si O O Si O O Si O O Si O O Si O Ni Ni Ni Ni Ni Ni Ni Ni Ni Ni Ni Ni Ni Ni Ni Ni Ni Ni Ni Ni Ni Ni Ni Ni", "positions_A": "3.94 1.26 40.33; 0.29 0.88 39.66; 0.91 4.37 39.52; 1.19 1.85 38.76; 1.36 3.39 38.31; 2.88 3.63 37.86; 0.41 3.70 37.03; 3.83 3.94 36.60; 3.66 0.54 36.16; 3.46 3.01 35.33; 3.27 1.47 34.90; 1.74 1.22 34.48; 4.21 1.13 33.63; 0.80 0.89 33.21; 0.99 4.30 32.78; 1.17 1.82 31.95; 1.36 3.36 31.52; 2.90 3.61 31.10; 0.43 3.70 30.24; 3.84 3.94 29.82; 3.66 0.53 29.39; 3.46 3.01 28.56; 3.28 1.46 28.13; 1.74 1.21 27.71; 4.22 1.14 26.86; 0.80 0.89 26.44; 0.97 4.29 26.01; 1.20 1.82 25.18; 1.36 3.36 24.75; 2.89 3.64 24.33; 0.42 3.66 23.47; 3.84 3.94 23.05; 3.71 0.54 22.61; 3.41 3.01 21.80; 3.29 1.47 21.36; 1.77 1.13 20.95; 4.25 1.22 20.08; 0.82 0.89 19.67; 0.87 4.29 19.20; 1.31 1.82 18.44; 1.37 3.36 17.98; 2.88 3.79 17.59; 0.38 3.55 16.70; 3.82 4.16 16.32; 4.07 0.82 16.12; 1.68 2.14 6.00; 0.44 3.38 7.72; 1.68 2.14 9.45; 0.44 3.38 11.15; 1.65 2.12 12.87; 0.50 3.34 14.62; 4.15 2.14 6.00; 2.91 3.38 7.72; 4.15 2.14 9.44; 2.92 3.38 11.17; 4.17 2.13 12.87; 2.93 3.38 14.44; 1.68 4.62 6.00; 0.44 0.90 7.72; 1.68 4.61 9.45; 0.43 0.90 11.14; 1.65 4.63 12.87; 0.42 0.92 14.65; 4.15 4.62 6.00; 2.91 0.90 7.72; 4.15 4.62 9.44; 2.92 0.90 11.17; 4.17 4.62 12.88; 2.82 0.93 14.62"}, "run_times": ["structure search with the learned potential PET-MAD and D3 (69 atoms): 208 s on 16 vCPUs (AMD EPYC).", "r²SCAN+rVV10 relaxation of the stack in our DFT code (69 atoms): 1,037 s on 16 vCPUs (AMD EPYC).", "r²SCAN+rVV10 gating of the stack with frozen ions in our DFT code (69 atoms): 966 s on 16 vCPUs (AMD EPYC).", "r²SCAN+rVV10 gating of the stack with relaxed ions in our DFT code (69 atoms): 2,216 s on 32 vCPUs (AMD EPYC).", "r²SCAN+rVV10 dielectric response of the bulk crystal in our DFT code (12 atoms): 39 s on 16 vCPUs (AMD EPYC)."]}